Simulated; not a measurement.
{"formula": "Tl2SrCr2O8", "space_group": "R-3m", "property": "relaxed structure and formation energy", "method": {"name": "r²SCAN", "program": "our DFT code", "known_error": "On oxides and halides in our tests, it missed measured formation enthalpies by 0.07 eV per atom and volumes by 1% on average. Its competing phases and elements may have used any of our builds. Put on one zero, their energies agreed within 0.13 meV per atom in nine of ten, but about one magnetic run in fifty ended in another state."}, "notes": ["A learned potential took the relaxation's first steps, and DFT finished it. No distortion of lower symmetry was looked for, except any that an order of spins or orbitals brings, so the crystal may be unstable against one.", "The values with spin–orbit coupling rest on a further run, with no atom moved. All the others leave it out. In our tests on six compounds, our DFT code and VASP differed by 0.01 eV per atom on average in the coupling's effect on the formation energy.", "The hull is built from a list of measured and predicted phases of these elements, in the same method. Most of those were relaxed by a learned potential and then loosely by DFT, which in a few left the potential's cell as it was.", "In our tests the cohesive energies of 22 transition metals missed by 0.4 eV per atom on average, and a compound carries its elements' errors in proportion.", "Without spin–orbit coupling, which lowers free atoms of Tl, Pb, Bi and Po, the cohesive energy is too high.", "A label such as O1 counts that element's sites, in the structure's order.", "Our list of phases has no other structure of this formula, so none was compared.", "In a chromate or an alkali metal's vanadate, the gap in r²SCAN can be too wide, as four were by 15 to 23% in our tests."], "values": {"formation_energy_eV_per_atom": -2.007, "energy_above_hull_meV_per_atom": 2, "cohesive_energy_eV_per_atom": 4.75, "band_gap_eV": 2.72, "gap_is_direct": false, "least_direct_gap_eV": 2.79, "density_g_per_cm3": 5.89, "volume_Å3_per_atom": 15.78, "magnetic_order": "none", "formation_energy_with_spin_orbit_eV_per_atom": -1.978, "band_gap_with_spin_orbit_eV": 2.69, "least_direct_gap_with_spin_orbit_eV": 2.76, "dimensions_of_bonding": 3, "is_polar": false, "nearest_neighbours_Å": {"Cr–O": 1.63, "Sr–O": 2.59, "Tl–O": 2.66}, "neighbours": {"Tl": "10 O (1 at 2.66, 6 at 3.01 and 3 at 3.02 Å)", "Sr": "12 O (6 at 2.59 and 6 at 3.30 Å) [distorted SrO₁₂ icosahedron]", "Cr": "4 O (1 at 1.63 and 3 at 1.65 Å) [CrO₄ tetrahedron]", "O1": "1 Cr at 1.63 Å, 1 Tl at 2.66 Å (Cr–O–Tl 180°) and 3 Sr at 3.30 Å", "O2": "1 Cr at 1.65 Å, 1 Sr at 2.59 Å and 3 Tl (2 at 3.01 and 1 at 3.02 Å)"}, "shortest_distances_of_other_pairs_Å": {"Sr–Cr": 3.57, "Tl–Tl": 3.61, "Tl–Cr": 3.62}, "lowest_mixture_of_other_formulas": [{"formula": "Tl2CrO4", "space_group": "C2/m", "share_of_atoms": 0.538, "formation_energy_eV_per_atom": -1.543, "structure_is_from": "the Materials Project"}, {"formula": "SrCrO4", "space_group": "P2_1/c", "share_of_atoms": 0.462, "formation_energy_eV_per_atom": -2.553, "structure_is_from": "the Materials Project"}], "energy_above_that_mixture_meV_per_atom": 2}, "structure": {"cell": {"a": 5.695, "c": 21.913}, "sites": [["Tl", "6c", 0, 0, 0.2009], ["Sr", "3a", 0, 0, 0], ["Cr", "6c", 0, 0, 0.3966], ["O", "6c", 0, 0, 0.3222], ["O", "18h", 0.1576, 0.8424, 0.5787]], "relaxed_in": "r²SCAN", "before_relaxation": {"source": "a calculated one from the Materials Cloud three-dimensional crystals database, as copied in the data set Massive Atomic Diversity", "space_group": "R-3m", "cell": {"a": 5.653, "c": 21.667}, "sites": [["Tl", "6c", 0, 0, 0.2001], ["Sr", "3a", 0, 0, 0], ["Cr", "6c", 0, 0, 0.3971], ["O", "6c", 0, 0, 0.3217], ["O", "18h", 0.1592, 0.8408, 0.5778]]}}, "notes_on_the_results": {"notes": ["Through its 10 O, Tl shares faces with 3 Tl and 4 Sr, edges with 3 Cr, and corners with 6 Tl and 4 Cr. Through its 12 O, Sr shares faces with 8 Tl, and edges with 6 Sr and 6 Cr. Through its 4 O, Cr shares edges with 3 Tl and 3 Sr, and corners with 4 Tl.", "The formation energy is relative to hcp Tl, fcc Sr (ferromagnetic in r²SCAN, unlike the real metal; the moments lower that metal by about 8 meV per Sr atom), antiferromagnetic bcc Cr and O₂ molecules.", "No moments survive from a start with parallel spins.", "The band gap is indirect, from the zone-boundary point k = (0.5, 0, 0.5) to a point near k = (0.08, 0.13, 0.13). The least direct gap lies at the zone-boundary point k = (0.5, 0, 0.5). Here k is in the reciprocal axes of the conventional cell."]}, "run_times": {"relaxation_and_ground_state": ["Our DFT code, r²SCAN single point, 2 runs (13 atoms): 6 s (36 k-points) and 10 s (50 k-points, spin-polarised) on 4 vCPUs (AMD EPYC).", "Our DFT code, r²SCAN relaxation (13 atoms, 50 k-points, 9 steps): 18 s on 4 vCPUs (AMD EPYC).", "Our DFT code, r²SCAN relaxation (13 atoms, 196 k-points, 2 steps): 5 s on 16 vCPUs (AMD EPYC).", "Our DFT code, r²SCAN single point with band energies, 2 runs (13 atoms, 4×4×4 k-mesh): 10 s (bands at 25 k-points) and 14 s (bands at 52 k-points) on 4 vCPUs (AMD EPYC).", "Our DFT code, r²SCAN+SOC single point with band energies (13 atoms, 36 k-points, bands at 10 k-points): 7 s on 16 vCPUs (AMD EPYC).", "Together these used 7.1 vCPU-minutes."]}}